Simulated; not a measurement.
{"formula": "Ti4TaBi2", "space_group": "I4/mcm", "property": "magnetic ordering temperature, exchange couplings and magnons", "method": {"name": "r²SCAN linear response, with a classical Monte Carlo", "program": "The DFT code and UppASD 6.0.2"}, "notes": ["The spins are turned slightly, with all the electrons free to relax, and the energy is mapped on E = −Σ J e·e over pairs of unit vectors, so a positive J favours parallel spins.", "The model leaves out anisotropy, which can hold a collinear order against a small gain.", "The Curie–Weiss temperature is much rougher than an ordering temperature, and can have the wrong sign where couplings compete.", "A coupling's neighbours are the number of such pairs that an atom of its first site has, on average.", "The values leave out spin–orbit coupling.", "The remaining notes are on the crystal's structure and ground state.", "r²SCAN can give a metal moments that are too large, or that the real one lacks, and can choose the wrong order."], "caution": "Some of these results are doubtful; see the notes after them.", "structure": {"cell": {"a": 10.658, "c": 5.271}, "sites": [["Ti", "16k", 0.088, 0.2073, 0], ["Ta", "4a", 0, 0, 0.25], ["Bi", "8h", 0.1403, 0.6403, 0]], "relaxed_in": "r²SCAN", "starting_structure": "a calculated one from the Open Quantum Materials Database"}, "values": {"curie_temperature_K": null, "mean_field_temperature_K": null, "curie_weiss_temperature_K": 63, "model_keeps_the_order": false, "magnon_bandwidth_meV": null, "mean_spins_with_what_they_induce_μB": {"Ti": 0.52}, "chief_couplings": [{"pair": "Ti–Ti", "distance_Å": 3.09, "neighbours": 0.5, "spins": "parallel", "J_meV": 11.0}, {"pair": "Ti–Ti", "distance_Å": 3.09, "neighbours": 0.5, "spins": "parallel", "J_meV": 4.8}, {"pair": "Ti–Ti", "distance_Å": 3.19, "neighbours": 1, "spins": "parallel", "J_meV": 2.3}, {"pair": "Ti–Ti", "distance_Å": 3.19, "neighbours": 1, "spins": "parallel", "J_meV": 0.2}, {"pair": "Ti–Ti", "distance_Å": 3.24, "neighbours": 2, "spins": "opposed", "J_meV": 1.8}, {"pair": "Ti–Ti", "distance_Å": 3.39, "neighbours": 1, "spins": "opposed", "J_meV": -8.4}, {"pair": "Ti–Ti", "distance_Å": 3.39, "neighbours": 1, "spins": "opposed", "J_meV": -6.1}, {"pair": "Ti–Ti", "distance_Å": 4.8, "neighbours": 0.5, "spins": "parallel", "J_meV": 10.0}, {"pair": "Ti–Ti", "distance_Å": 4.8, "neighbours": 0.5, "spins": "parallel", "J_meV": 2.0}, {"pair": "Ti–Ti", "distance_Å": 5.14, "neighbours": 2, "spins": "opposed", "J_meV": 2.2}, {"pair": "Ti–Ti", "distance_Å": 5.17, "neighbours": 1, "spins": "parallel", "J_meV": 4.8}, {"pair": "Ti–Ti", "distance_Å": 5.17, "neighbours": 1, "spins": "parallel", "J_meV": -0.1}, {"pair": "Ti–Ti", "distance_Å": 5.27, "neighbours": 1, "spins": "parallel", "J_meV": 4.1}, {"pair": "Ti–Ti", "distance_Å": 5.27, "neighbours": 1, "spins": "parallel", "J_meV": 1.9}]}, "ground_state": {"method": "r²SCAN", "program": "dft", "energy_above_hull_meV_per_atom": 137, "magnetic_order": "ferrimagnetic", "kind_of_order_is_decided_in_this_method": false}, "notes_on_the_results": {"notes": ["In this calculation it is a metal.", "All of one atom's couplings add up to: Ti +28.5 meV. In such a sum each counts as positive where it favours this order. The model fades them out between 12 and 24 Å, and each sum is of the faded ones, though the chief couplings are given whole. Couplings that aren't listed change these sums markedly. Pairs that the crystal's symmetry relates have different couplings in this order, which no Heisenberg model on a rigid lattice would give. One cause may be that the order strains the cell, so that the pairs' lengths differ from those listed by up to 0.03 Å. The couplings are therefore averaged, and then add up to: Ti +28.5 meV. In the model, parallel spins lie 6.5 meV per spin above this order, with the structure held.", "Cooled in UppASD, the model ends in another collinear order, 3.0 meV per spin below this order. That gain is 17.6% of the cooled state's energy. In that state the Ti–Ti pairs at 5.14 Å that are opposed in this order have a mean cosine of +1.00, and the Ti–Ti pairs at 5.17 Å that are parallel in this order have a mean cosine of −1.00. That is for the averaged couplings. With those that were calculated, a small turn lowers this order's energy markedly, so a canted state or another order may lie lower.", "In a classical Monte Carlo (UppASD) the cooled state orders at 87 K, against 134 K in mean field. Since that state isn't the collinear order that was calculated, neither of its temperatures is given as a value. Couplings from small turns may not hold so far from the calculated order, so they suggest only that turning some spins would lower it. Moments this small change their size as they turn, which the model leaves out, so the temperatures may be wrong by a factor of two or more. In a ferrimagnet the Curie–Weiss temperature describes only the susceptibility far above the transition, and says little about the transition itself.", "The response is on a k-mesh of 375 points, with a smearing of 0.1 eV.", "A metal's distant couplings converge slowly. In our test on 142 metals of up to 16 atoms, by the force theorem, a k-mesh 1.5 times as fine, with the couplings faded out by 36 Å, changed the mean-field temperature by a median 1%. It changed those stiffnesses and magnon speeds that we would give as values by a median 3%, and one in ten by over 14%, and it reversed the order's stability against small turns in 9 of the metals.", "The remaining notes are on the crystal's structure and ground state.", "The magnetic order is undecided, since the lowest states are too close to rank with confidence.", "In its magnetic order, a distortion strains the crystal by up to 0.4% and shifts atoms by up to 0.02 Å, which is averaged out in the structure that is given."]}, "run_times": {"this_property": ["r²SCAN single point (14 atoms, 45 k-points, spin-polarised, light settings): 10 s on 4 vCPUs (AMD EPYC).", "r²SCAN single point with exchange couplings (14 atoms, 375 k-points, spin-polarised): 43 min on 16 vCPUs (Intel Xeon).", "UppASD, classical Heisenberg Monte Carlo temperature scan with the model's ground state (8 spins and 6,216 couplings per cell, supercells of some thousands of spins): 7.8 min on 4 vCPUs (AMD EPYC).", "Together these used 12 vCPU-hours."]}}